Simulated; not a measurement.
{"formula": "Na4PaU3N8", "space_group": "R-3m", "property": "orbital make-up of the electronic states", "method": {"name": "r²SCAN, with Löwdin's projections of the states", "program": "our DFT code", "known_error": "In our tests on 61 crystals, our DFT code and VASP agreed within 0.05 eV on a centre and 1 point on a share nine times in ten, but another choice of orbitals often changes a share by 10 to 60% of itself, and typically moves a centre by 0.1 eV, or by 0.3 for an early metal's d and 0.7 for a metal's p."}, "notes": ["Our DFT code projects the states on free atoms' orbitals, made orthogonal by Löwdin's method, and our own script averages over energy, so counts and shares are approximate.", "A shell's centre is the mean energy of the middle 80% of its filled states, over all its element's atoms, and its marks are the means around their 10% and 90% points. Its count includes its share of the bonds, so a formally empty shell has one too.", "What a shell has below the lowest energy that is counted, as in the 2s bands of N, O and F, is left out, so its count can be short.", "Energies are from the valence-band top, and states are counted down to −12 eV. A shell may have gaps between its marks, so its centre is a mean and needn't be a level. Weight in a distant band can pull a mark far out, and the centre too.", "In reality the 5f states of Pa and U are much changed by spin–orbit coupling and by correlation, which are left out, so their figures are only a rough guide.", "The shares of the highest filled and the lowest empty state are means over any states that are degenerate with them. Those within 0.3 eV can differ, since a flatter band nearby can outweigh that state.", "The rest of the states lies in shells that aren't named, such as most elements' outer s, or in no orbital, as between the atoms. Most metals' empty p shells aren't projected on, so their neighbours' counts and shares take in part of that weight.", "The d shells of Pa and U are wide enough to take in part of the neighbours' states, so their weight in the filled states can be too high.", "The remaining notes are on the crystal's structure and ground state.", "Few compounds of Pa have been made, so a missing competing phase is likelier than usual.", "A partly filled 5f shell has several states in r²SCAN, and a calculation can end in one that is up to 0.1 eV per atom above the lowest, with another gap and another ranking of the magnetic orders. In our tests against measurement, r²SCAN bound U₂N₃ too strongly, by 0.12 to 0.15 eV per atom, though it had UN's formation energy right.", "The ground state's moments on uranium are the spins alone, without the orbital moments that spin–orbit coupling brings. The real moments on uranium, and their order, may be quite different, or they may vanish.", "r²SCAN puts the filled 5f levels of uranium too high and the empty ones too low, so the real gap may be much wider than r²SCAN's.", "With spin–orbit coupling a gap in r²SCAN is usually too narrow, so it needn't be nearer the real one than the gap without.", "r²SCAN can choose the wrong magnetic order, or give one to a crystal that really has none."], "caution": "The crystal's structure or ground state is in some doubt; see the notes after the results.", "structure": {"cell": {"a": 7.066, "c": 16.875}, "sites": [["Na", "3a", 0, 0, 0], ["Na", "9e", 0.5, 0, 0], ["Pa", "3b", 0, 0, 0.5], ["U", "9d", 0.5, 0, 0.5], ["N", "6c", 0, 0, 0.2279], ["N", "18h", 0.165, 0.835, 0.1057]], "relaxed_in": "r²SCAN", "starting_structure": "a calculated one from the Alexandria database"}, "values": {"filled_shells": {"Pa 6d": {"electrons_per_atom": 1.9, "centre_eV": -3.67, "lower_mark_eV": -4.7, "upper_mark_eV": -2.3}, "Pa 5f": {"electrons_per_atom": 1.5, "centre_eV": -2.43, "lower_mark_eV": -3.9, "upper_mark_eV": -1.7}, "U 6d": {"electrons_per_atom": 1.8, "centre_eV": -3.64, "lower_mark_eV": -4.7, "upper_mark_eV": -2.2}, "U 5f": {"electrons_per_atom": 2.7, "centre_eV": -1.61, "lower_mark_eV": -3.4, "upper_mark_eV": -0.1}, "N 2p": {"electrons_per_atom": 3.9, "centre_eV": -2.97, "lower_mark_eV": -4.4, "upper_mark_eV": -1.8}}, "shares_within_0.3_eV_of_the_valence_band_top_percent": {"U 5f": 95, "N 2p": 3, "Pa 5f": 1, "the rest": 1}, "shares_within_0.3_eV_of_the_conduction_band_bottom_percent": {"U 5f": 80, "Pa 5f": 9, "U 6d": 4, "N 2p": 3, "Pa 6d": 2, "the rest": 3}, "shares_of_the_highest_filled_state_percent": {"U 5f": 95, "N 2p": 4, "Pa 5f": 1, "the rest": 1}, "shares_of_the_lowest_empty_state_percent": {"U 5f": 83, "Pa 5f": 9, "N 2p": 2, "the rest": 6}, "other_spins_edge_below_the_valence_band_top_eV": 0.17, "other_spins_edge_above_the_conduction_band_bottom_eV": 0.17, "top_and_bottom_have_opposite_spins": false}, "ground_state": {"method": "r²SCAN", "program": "our DFT code", "energy_above_hull_meV_per_atom": 0, "magnetic_order": "ferrimagnetic", "kind_of_order_is_decided_in_this_method": false}, "notes_on_the_results": {"notes": ["The remaining notes are on the crystal's structure and ground state.", "The magnetic order is undecided, since the lowest states are too close to rank with confidence.", "The gap depends on the order: in r²SCAN and on the same k-points, another state, with opposed spins and no net moment, has a gap that is 0.13 eV wider."]}, "run_times": {"this_property": ["Our DFT code, r²SCAN single point with density of states (16 atoms, 5×5×5 k-mesh, 10×10×10 k-mesh for the density of states, spin-polarised): 3.7 min on 16 vCPUs (Intel Xeon)."]}}